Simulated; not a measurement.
{"formula": "ZrSe2IBr", "space_group": "P-1", "property": "Bader charges", "method": {"name": "r²SCAN+rVV10, with Bader's analysis of the density", "program": "our DFT code", "known_error": "In our tests on over 100 crystals, our DFT code's and VASP's mean charges of an element differed by 0.01 e in the median, and by about 0.3 e at most, in perchlorates, where our DFT code's match a calculation with all the electrons."}, "notes": ["A Bader charge is not an oxidation state: in a salt it's usually smaller, and in an alloy it also counts how the atoms share the space.", "Our own script averages the atoms' charges, and gives any maximum of the density on a bond between two like atoms of a non-metal or metalloid to those atoms.", "The values leave out spin–orbit coupling.", "The remaining notes are on the crystal's structure and ground state.", "The gap in r²SCAN+rVV10 is typically 20 to 30% too narrow, by our tests."], "values": {"mean_charges_e": {"Zr": 1.99, "Se": -0.42, "I": -0.52, "Br": -0.62}, "mean_basin_volumes_Å3": {"Zr": 13.4, "Se": 29.8, "I": 43.2, "Br": 33.2}}, "structure": {"cell": {"a": 7.052, "b": 7.134, "c": 7.4, "alpha": 67.51, "beta": 71.23, "gamma": 62.19}, "sites": [["Zr", "2i", 0.1294, 0.2234, 0.5001], ["Se", "2i", 0.0521, 0.5947, 0.1822], ["Se", "2i", 0.2567, 0.4632, 0.6152], ["I", "2i", 0.4209, 0.8333, 0.7615], ["Br", "2i", 0.1583, 0.9886, 0.27]], "relaxed_in": "r²SCAN+rVV10", "starting_structure": "a calculated one from the Open Quantum Materials Database"}, "ground_state": {"method": "r²SCAN+rVV10", "program": "our DFT code", "energy_above_hull_meV_per_atom": 0, "magnetic_order": "none"}, "run_times": {"this_property": ["Our DFT code, r²SCAN+rVV10 single point with Bader charges (10 atoms, 150 k-points): 10 s on 16 vCPUs (AMD EPYC)."]}}